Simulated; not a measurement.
{"material": "SrSnO₃/Ba₀.₅Ca₀.₅Sn₀.₂₅Ti₀.₇₅O₃ on KTaO₃(001)", "family": "junctions of perovskite oxides", "design": {"substrate": "KTaO3", "face": "001", "first": "SrSnO3", "second": "Ba0.5Ca0.5Sn0.25Ti0.75O3"}, "junction": "SrSnO₃/Ba₀.₅Ca₀.₅Sn₀.₂₅Ti₀.₇₅O₃ on KTaO₃(001)", "structure": "perovskite", "substrate": "KTaO₃", "face": "(001)", "method": {"program": "dft", "version": "0.2.0 for most permittivities and relaxations of superlattices", "settings": "PAW at 520 eV. Each layer is relaxed in r²SCAN as a strained bulk crystal. Its band edges are those of a dielectric-dependent hybrid, which is PBE0 with its share of exact exchange set once to the inverse of the layer's electronic permittivity in r²SCAN. r²SCAN adds the shifts from a finer k-mesh and from spin–orbit coupling. The potentials at the atoms of an r²SCAN superlattice line up the two layers, whose middles are held while the interfaces relax, and the barriers are the mean of its two interfaces'."}, "check_against_measurements": {"summary": "The barrier for holes was compared with five measured junctions (Schafranek et al., 2011; Treske et al., 2015; Baniecki et al., 2017; Kim et al., 2019; Hoffmann et al., 2026), which are too few for a verdict. Two of the five are photoemission values that their authors think 0.3 and 0.4 eV too small, and two more junctions were left out since laboratories disagree. Its mean error was 0.58 eV in a value, more than the measured values' mean size of 0.34 eV, and 0.43 eV in a change between two junctions, which beats predicting no change (0.73 eV) only through one of the five. Two barriers calculated as 1.1 eV were measured as 0.16 and 0.30 eV, and one calculated as −0.54 eV as 0.15 eV. HSE06, which hadn't been chosen beforehand, did better on the same five, with 0.37 eV in a value and 0.16 eV in a change. The barrier for electrons did worse than predicting no change, with a mean error of 1.2 eV on six junctions, whose values were derived from valence offsets and gaps, or from tunnelling fits that their authors call underestimates (Kim et al., 2017 and 2019; Cho et al., 2021). Alloys and the gaps are unchecked.", "properties": {"barrier for holes": {"bar": "missed, with too few cases, an error in a change of 0.43 eV, against a bar of 0.35 and 0.73 for predicting no change, and an error in a value of 0.58 eV, against a bar of 0.17", "least_change_taken_as_resolved": "0.75 eV"}}, "failed": {"barrier for electrons": "an error in a change of 0.83 eV, against a bar of 0.13 and 0.27 for predicting no change"}}, "warnings": "An alloy is one small ordered cell, the interfaces are undoped, and the atoms don't vibrate. Whether a layer could be grown, or would relax its strain, separate or take another structure, is untested. Each bulk layer keeps a centre of inversion, so a ferroelectric is calculated unpolarised. The superlattice's free planes can polarise. In five junctions with a titanate, barring their moves in the plane changed the r²SCAN line-up by up to 0.05 eV. Relaxed in the DFT code's r²SCAN, eleven alloys' lattice constants lay from 0.1% below to 0.8% above the interpolated ones, so an alloy's strains can be out by that much. Two B cations in equal amounts are in rock-salt order, whose gap may be far from a random alloy's. The layers share an AO plane at one interface and a BO₂ plane at the other, and the barriers are the mean of the two. Those planes leave no charge even where the cations' valences differ, so any electron gas is left out.", "definitions": "The barrier for electrons is the second layer's conduction edge less the first's, and that for holes is the first's valence edge less the second's. Of the four methods, the last is the result, and the only one that the check against measurements speaks of. The substrate only sets the lattice in the plane. Strain is positive under tension, against a lattice that in an alloy is interpolated linearly between calculated ones.", "barriers_from_the_first_layer_into_the_second_eV": {"r²SCAN": {"electrons": -0.377, "holes": -0.091}, "HSE06": {"electrons": -0.103, "holes": -0.187}, "dielectric-dependent hybrid": {"electrons": -0.292, "holes": -0.573}, "that hybrid with spin–orbit coupling": {"electrons": -0.296, "holes": -0.574}}, "calculated_alignment": "straddling (type I)", "layers": [{"material": "SrSnO₃", "is_an_ordered_model_of_an_alloy": false, "strains_along_the_cell_vectors_in_the_plane_percent": [-1.4, -1.4], "principal_strains_in_the_plane_percent": [-1.4, -1.4], "strain_along_the_growth_percent": 1.14, "mean_bonds_A": {"Sn–O": 2.05}, "mean_B_O_B_angles_degrees": {"in the plane": 156.6, "across the plane": 160.6}, "electronic_permittivity_r2scan": 3.94, "share_of_exact_exchange": 0.254, "orbitals_of_the_edges_r2scan": {"valence": {"O 2p": 0.992, "Sr 4p": 0.005}, "conduction": {"O 2s": 0.244, "O 2p": 0.196, "Sn 5s": 0.459, "Sr 4s": 0.008, "Sr 5s": 0.093}}, "gap_eV": {"r²SCAN": 2.829, "HSE06": 3.758, "dielectric-dependent hybrid": 4.525, "that hybrid with spin–orbit coupling": 4.53}, "structure_before_relaxing_A": {"symbols": ["O", "O", "O", "O", "O", "O", "O", "O", "O", "O", "O", "O", "Sn", "Sn", "Sn", "Sn", "Sr", "Sr", "Sr", "Sr"], "cell": [[5.643, 0.0, 0.0], [0.0, 5.643, 0.0], [0.0, 0.0, 8.162655]], "positions": [[1.269675, 1.551825, -0.204055], [4.091175, 1.269675, 0.204055], [1.551825, 4.373325, -0.204055], [4.373325, 4.091175, 0.204055], [0.282166, 0.0, 2.040664], [2.539334, 2.8215, 2.040664], [1.269675, 1.551825, 4.285382], [4.091175, 1.269675, 3.877272], [1.551825, 4.373325, 4.285382], [4.373325, 4.091175, 3.877272], [-0.282166, 0.0, 6.121991], [3.103666, 2.8215, 6.121991], [0.0, 0.0, 0.0], [2.8215, 2.8215, 0.0], [0.0, 0.0, 4.081327], [2.8215, 2.8215, 4.081327], [2.8215, 0.0, 2.040664], [0.0, 2.8215, 2.040664], [2.8215, 0.0, 6.121991], [0.0, 2.8215, 6.121991]]}, "structure_after_relaxing_A": {"symbols": ["O", "O", "O", "O", "O", "O", "O", "O", "O", "O", "O", "O", "Sn", "Sn", "Sn", "Sn", "Sr", "Sr", "Sr", "Sr"], "cell": [[5.643, 0.0, 0.0], [0.0, 5.643, 0.0], [0.0, 0.0, 8.186192]], "positions": [[1.186741, 1.63343, 7.92044], [4.008241, 1.18807, 0.265752], [1.634759, 4.45493, 7.92044], [4.456259, 4.00957, 0.265752], [0.343443, 0.062796, 2.046548], [2.478057, 2.884296, 2.046548], [1.186741, 1.63343, 4.358848], [4.008241, 1.18807, 3.827344], [1.634759, 4.45493, 4.358848], [4.456259, 4.00957, 3.827344], [5.299557, -0.062796, 6.139644], [3.164943, 2.758704, 6.139644], [0.0, -0.0, 0.0], [2.8215, 2.8215, 0.0], [0.0, 0.0, 4.093096], [2.8215, 2.8215, 4.093096], [2.849988, -0.152127, 2.046548], [-0.028488, 2.669373, 2.046548], [2.793012, 0.152127, 6.139644], [0.028488, 2.973627, 6.139644]]}}, {"material": "Ba₀.₅Ca₀.₅Sn₀.₂₅Ti₀.₇₅O₃", "is_an_ordered_model_of_an_alloy": true, "strains_along_the_cell_vectors_in_the_plane_percent": [1.26, 1.26], "principal_strains_in_the_plane_percent": [1.26, 1.26], "strain_along_the_growth_percent": -0.32, "mean_bonds_A": {"Sn–O": 2.055, "Ti–O": 1.98}, "mean_B_O_B_angles_degrees": {"in the plane": 169.0, "across the plane": 164.4}, "electronic_permittivity_r2scan": 5.26, "share_of_exact_exchange": 0.19, "orbitals_of_the_edges_r2scan": {"valence": {"O 2p": 0.993}, "conduction": {"O 2p": 0.008, "Ti 3d": 0.99}}, "gap_eV": {"r²SCAN": 2.361, "HSE06": 3.467, "dielectric-dependent hybrid": 3.66, "that hybrid with spin–orbit coupling": 3.659}, "structure_before_relaxing_A": {"symbols": ["O", "O", "O", "O", "O", "O", "O", "O", "O", "O", "O", "O", "Sn", "Ti", "Ti", "Ti", "Ba", "Ca", "Ba", "Ca"], "cell": [[5.643, 0.0, 0.0], [0.0, 5.643, 0.0], [0.0, 0.0, 7.822197]], "positions": [[1.269675, 1.551825, -0.195565], [4.091175, 1.269675, 0.195565], [1.551825, 4.373325, -0.195565], [4.373325, 4.091175, 0.195565], [0.282135, 0.0, 1.955549], [2.539365, 2.8215, 1.955549], [1.269675, 1.551825, 4.106663], [4.091175, 1.269675, 3.715533], [1.551825, 4.373325, 4.106663], [4.373325, 4.091175, 3.715533], [-0.282135, 0.0, 5.866647], [3.103635, 2.8215, 5.866647], [0.0, 0.0, 0.0], [2.8215, 2.8215, 0.0], [0.0, 0.0, 3.911098], [2.8215, 2.8215, 3.911098], [2.8215, 0.0, 1.955549], [0.0, 2.8215, 1.955549], [2.8215, 0.0, 5.866647], [0.0, 2.8215, 5.866647]]}, "structure_after_relaxing_A": {"symbols": ["O", "O", "O", "O", "O", "O", "O", "O", "O", "O", "O", "O", "Sn", "Ti", "Ti", "Ti", "Ba", "Ca", "Ba", "Ca"], "cell": [[5.643, 0.0, 0.0], [0.0, 5.643, 0.0], [-0.002386, 0.020395, 7.856022]], "positions": [[1.278854, 1.6208, 7.600832], [4.103136, 1.359339, -0.05513], [1.537478, 4.304056, 7.911152], [4.36176, 4.042595, 0.25519], [0.095026, 0.295719, 2.019698], [2.639714, 2.680582, 1.982968], [1.337525, 1.492064, 4.137806], [4.241208, 1.430713, 3.987221], [1.399407, 4.232682, 3.868801], [4.303089, 4.171331, 3.718216], [5.545589, -0.275325, 5.836325], [3.0009, 2.982812, 5.873054], [0.0, 0.0, 0.0], [2.8215, 2.8215, 0.0], [-0.001193, 0.010197, 3.928011], [2.820307, 2.831697, 3.928011], [2.849581, -0.007921, 1.993869], [0.088803, 2.786972, 2.04551], [2.791033, 0.028316, 5.862153], [-0.091189, 2.876423, 5.810512]]}}], "superlattice": {"thicknesses_A": {"Ba₀.₅Ca₀.₅Sn₀.₂₅Ti₀.₇₅O₃": 21.6, "SrSnO₃": 26.6}, "atoms_held": [1, 3, 6, 8, 11, 14, 17, 20, 23, 26, 29, 31, 34, 36, 39, 42, 45, 48, 51, 53, 56, 59, 63, 66, 70, 73, 76, 79, 82, 85, 89, 92, 95, 98, 102, 105, 108, 111, 115, 118], "structure_before_relaxing_A": {"symbols": ["O", "O", "O", "O", "O", "O", "O", "O", "O", "O", "O", "O", "O", "O", "O", "O", "O", "O", "O", "O", "O", "O", "O", "O", "O", "O", "O", "O", "O", "O", "O", "O", "O", "Sn", "Sn", "Sn", "Ti", "Ti", "Ti", "Ti", "Ti", "Ti", "Ti", "Ti", "Ba", "Ba", "Ba", "Ca", "Ca", "Ca", "Ba", "Ba", "Ca", "Ca", "Ca", "O", "O", "O", "O", "O", "O", "O", "O", "O", "O", "O", "O", "O", "O", "O", "O", "O", "O", "O", "O", "O", "O", "O", "O", "O", "O", "O", "O", "O", "O", "O", "O", "O", "O", "O", "O", "O", "O", "O", "Sn", "Sn", "Sn", "Sn", "Sn", "Sn", "Sn", "Sn", "Sn", "Sn", "Sn", "Sn", "Sn", "Sr", "Sr", "Sr", "Sr", "Sr", "Sr", "Sr", "Sr", "Sr", "Sr", "Sr", "Sr", "Sr"], "cell": [[5.643, 0.0, 0.0], [0.0, 5.643, 0.0], [-0.006562, 0.056086, 48.209184]], "positions": [[1.274678, 1.656491, 47.953994], [1.278854, 1.6208, 7.600832], [1.276468, 1.641195, 15.456854], [4.10075, 1.379734, 7.800892], [4.098364, 1.400129, 15.656914], [1.539864, 4.283661, 0.05513], [1.537478, 4.304056, 7.911152], [1.535092, 4.324451, 15.767174], [4.359374, 4.06299, 8.111212], [4.356988, 4.083385, 15.967234], [0.095026, 0.295719, 2.019698], [0.09264, 0.316114, 9.87572], [0.090254, 0.336509, 17.731742], [2.639714, 2.680582, 1.982968], [2.637328, 2.700977, 9.83899], [2.634942, 2.721372, 17.695012], [1.337525, 1.492064, 4.137806], [1.335139, 1.512459, 11.993828], [1.332753, 1.532854, 19.84985], [4.241208, 1.430713, 3.987221], [4.238822, 1.451108, 11.843243], [4.236436, 1.471503, 19.699265], [1.399407, 4.232682, 3.868801], [1.397021, 4.253077, 11.724823], [1.394635, 4.273472, 19.580845], [4.303089, 4.171331, 3.718216], [4.300703, 4.191726, 11.574238], [4.298317, 4.212121, 19.43026], [5.545589, 5.367675, 5.836325], [5.543203, 5.38807, 13.692347], [3.0009, 2.982812, 5.873054], [2.998514, 3.003207, 13.729076], [2.996128, 3.023602, 21.585098], [-0.0, 0.0, -0.0], [5.640614, 0.020395, 7.856022], [5.638228, 0.04079, 15.712044], [2.819114, 2.841895, 7.856022], [2.816728, 2.86229, 15.712044], [5.641807, 0.010197, 3.928011], [5.639421, 0.030592, 11.784033], [5.637035, 0.050987, 19.640055], [2.820307, 2.831697, 3.928011], [2.817921, 2.852092, 11.784033], [2.815535, 2.872487, 19.640055], [2.849581, 5.635079, 1.993869], [2.847195, 0.012474, 9.849891], [2.844809, 0.032869, 17.705913], [0.088803, 2.786972, 2.04551], [0.086417, 2.807367, 9.901532], [0.084031, 2.827762, 17.757554], [2.791033, 0.028316, 5.862153], [2.788647, 0.048711, 13.718175], [5.551811, 2.876423, 5.810512], [5.549425, 2.896818, 13.666534], [5.547039, 2.917213, 21.522556], [1.180179, 1.689516, 23.384856], [1.180179, 1.689516, 31.571048], [1.180179, 1.689516, 39.75724], [4.00168, 1.244156, 23.91636], [4.00168, 1.244156, 32.102552], [4.00168, 1.244156, 40.288744], [4.008241, 1.18807, 0.265752], [1.628198, 4.511016, 23.384856], [1.628198, 4.511016, 31.571048], [1.628198, 4.511016, 39.75724], [4.449698, 4.065656, 23.91636], [4.449698, 4.065656, 32.102552], [4.449698, 4.065656, 40.288744], [4.456259, 4.00957, 0.265752], [0.336881, 0.118882, 25.697157], [0.336881, 0.118882, 33.883348], [0.336881, 0.118882, 42.06954], [2.471495, 2.940382, 25.697157], [2.471495, 2.940382, 33.883348], [2.471495, 2.940382, 42.06954], [1.180179, 1.689516, 28.009456], [1.180179, 1.689516, 36.195648], [1.180179, 1.689516, 44.38184], [4.00168, 1.244156, 27.477953], [4.00168, 1.244156, 35.664144], [4.00168, 1.244156, 43.850337], [1.628198, 4.511016, 28.009456], [1.628198, 4.511016, 36.195648], [1.628198, 4.511016, 44.38184], [4.449698, 4.065656, 27.477953], [4.449698, 4.065656, 35.664144], [4.449698, 4.065656, 43.850337], [5.292996, 5.63629, 21.604061], [5.292996, 5.63629, 29.790253], [5.292996, 5.63629, 37.976444], [5.292996, 5.63629, 46.162637], [3.158382, 2.81479, 29.790253], [3.158382, 2.81479, 37.976444], [3.158382, 2.81479, 46.162637], [5.636438, 0.056086, 23.650609], [5.636439, 0.056086, 31.836801], [5.636438, 0.056086, 40.022992], [2.814938, 2.877586, 23.650609], [2.814938, 2.877586, 31.836801], [2.814938, 2.877586, 40.022992], [2.8215, 2.8215, 0.0], [5.636438, 0.056086, 27.743705], [5.636439, 0.056086, 35.929896], [5.636438, 0.056086, 44.116088], [2.814938, 2.877586, 27.743705], [2.814938, 2.877586, 35.929896], [2.814938, 2.877586, 44.116088], [2.843427, 5.546959, 25.697157], [2.843427, 5.546959, 33.883348], [2.843427, 5.546959, 42.06954], [5.60795, 2.725459, 25.697157], [5.60795, 2.725459, 33.883348], [5.60795, 2.725459, 42.06954], [2.78645, 0.208213, 21.604061], [2.78645, 0.208213, 29.790253], [2.78645, 0.208213, 37.976444], [2.78645, 0.208213, 46.162637], [0.021926, 3.029713, 29.790253], [0.021926, 3.029713, 37.976444], [0.021926, 3.029713, 46.162637]]}, "structure_after_relaxing_A": {"symbols": ["O", "O", "O", "O", "O", "O", "O", "O", "O", "O", "O", "O", "O", "O", "O", "O", "O", "O", "O", "O", "O", "O", "O", "O", "O", "O", "O", "O", "O", "O", "O", "O", "O", "Sn", "Sn", "Sn", "Ti", "Ti", "Ti", "Ti", "Ti", "Ti", "Ti", "Ti", "Ba", "Ba", "Ba", "Ca", "Ca", "Ca", "Ba", "Ba", "Ca", "Ca", "Ca", "O", "O", "O", "O", "O", "O", "O", "O", "O", "O", "O", "O", "O", "O", "O", "O", "O", "O", "O", "O", "O", "O", "O", "O", "O", "O", "O", "O", "O", "O", "O", "O", "O", "O", "O", "O", "O", "O", "O", "Sn", "Sn", "Sn", "Sn", "Sn", "Sn", "Sn", "Sn", "Sn", "Sn", "Sn", "Sn", "Sn", "Sr", "Sr", "Sr", "Sr", "Sr", "Sr", "Sr", "Sr", "Sr", "Sr", "Sr", "Sr", "Sr"], "cell": [[5.643, 0.0, 0.0], [0.0, 5.643, 0.0], [-0.006562, 0.056086, 48.209184]], "positions": [[1.223784, 1.667336, 47.91935], [1.278854, 1.6208, 7.600832], [1.262504, 1.645374, 15.456707], [4.10075, 1.379734, 7.800892], [4.09779, 1.402166, 15.697491], [1.668057, 4.463191, -0.247365], [1.537478, 4.304056, 7.911152], [1.525329, 4.31619, 15.755373], [4.359374, 4.06299, 8.111212], [4.348557, 4.083223, 15.969098], [0.142923, 0.267504, 2.025164], [0.09264, 0.316114, 9.87572], [0.14095, 0.27602, 17.752412], [2.516356, 2.754042, 2.015449], [2.637328, 2.700977, 9.83899], [2.568722, 2.731401, 17.70402], [1.324863, 1.56252, 4.174957], [1.335139, 1.512459, 11.993828], [1.291478, 1.515034, 19.942644], [4.194339, 1.475536, 3.925773], [4.238822, 1.451108, 11.843243], [4.174675, 1.327677, 19.667303], [1.390619, 4.28503, 3.932543], [1.397021, 4.253077, 11.724823], [1.546622, 4.299477, 19.783987], [4.314599, 4.199523, 3.726977], [4.300703, 4.191726, 11.574238], [4.393641, 4.05433, 19.37477], [5.514152, 5.432761, 5.843656], [5.543203, 5.38807, 13.692347], [3.025854, 2.984589, 5.890392], [2.998514, 3.003207, 13.729076], [3.198061, 2.931464, 21.579253], [0.009207, -0.004416, -0.044003], [5.640614, 0.020395, 7.856022], [5.638023, 0.040853, 15.72488], [2.819114, 2.841895, 7.856022], [2.808948, 2.865047, 15.731839], [5.629216, -0.137736, 3.911946], [5.639421, 0.030592, 11.784033], [5.64548, 0.198668, 19.710829], [2.777517, 2.733066, 3.955068], [2.817921, 2.852092, 11.784033], [2.893724, 2.981419, 19.669369], [2.836121, 5.597726, 1.981943], [2.847195, 0.012474, 9.849891], [2.852823, 0.036534, 17.735821], [0.040477, 2.674124, 2.171074], [0.086417, 2.807367, 9.901532], [0.11043, 2.856367, 17.650534], [2.782973, 0.010532, 5.864858], [2.788647, 0.048711, 13.718175], [5.511092, 2.805892, 5.882043], [5.549425, 2.896818, 13.666534], [5.645295, 3.055837, 21.44693], [1.111349, 1.748453, 23.211374], [1.180179, 1.689516, 31.571048], [1.185646, 1.686926, 39.738168], [3.95387, 1.200372, 23.802541], [4.00168, 1.244156, 32.102552], [4.005733, 1.243461, 40.27285], [4.020819, 1.175988, -0.005058], [1.667913, 4.553269, 23.440035], [1.628198, 4.511016, 31.571048], [1.63016, 4.5088, 39.759455], [4.451443, 4.058388, 23.924906], [4.449698, 4.065656, 32.102552], [4.451881, 4.066854, 40.283583], [4.562734, 3.931326, 0.353734], [0.330782, 0.175659, 25.663192], [0.336881, 0.118882, 33.883348], [0.340252, 0.144309, 42.0518], [2.473679, 2.873494, 25.664444], [2.471495, 2.940382, 33.883348], [2.476539, 2.909554, 42.052075], [1.179383, 1.689661, 28.013231], [1.180179, 1.689516, 36.195648], [1.195018, 1.678512, 44.388515], [3.997764, 1.236032, 27.477707], [4.00168, 1.244156, 35.664144], [4.009529, 1.242689, 43.874738], [1.633096, 4.512757, 27.958599], [1.628198, 4.511016, 36.195648], [1.639967, 4.51484, 44.302892], [4.449488, 4.065916, 27.440544], [4.449698, 4.065656, 35.664144], [4.450028, 4.06938, 43.792255], [5.371252, 5.432164, 21.573275], [5.299762, 5.624753, 29.779106], [5.292996, 5.63629, 37.976444], [5.327668, 5.549951, 46.130726], [3.153808, 2.826621, 29.779216], [3.158382, 2.81479, 37.976444], [3.151439, 2.921574, 46.129476], [5.640078, 0.050874, 23.61466], [5.636439, 0.056086, 31.836801], [5.639683, 0.057566, 40.014743], [2.804449, 2.876693, 23.610256], [2.814938, 2.877586, 31.836801], [2.818793, 2.875088, 40.014986], [2.858914, 2.829855, -0.036718], [5.63804, 0.059853, 27.723696], [5.636439, 0.056086, 35.929896], [5.645046, 0.044509, 44.090671], [2.815555, 2.869589, 27.723522], [2.814938, 2.877586, 35.929896], [2.820633, 2.882845, 44.091064], [2.857807, 5.532561, 25.669788], [2.843427, 5.546959, 33.883348], [2.850872, 5.549065, 42.058825], [5.611018, 2.733565, 25.661871], [5.60795, 2.725459, 33.883348], [5.61926, 2.725539, 42.05075], [2.806356, 0.176032, 21.604548], [2.783917, 0.203064, 29.776383], [2.78645, 0.208213, 37.976444], [2.789719, 0.206292, 46.10492], [0.020738, 3.028548, 29.785658], [0.021926, 3.029713, 37.976444], [0.022991, 2.991612, 46.168166]]}}, "run_times": ["r²SCAN relaxation of a strained layer in the DFT code, 4 runs (20 atoms): 29 to 89 s each on 16 vCPUs (AMD EPYC, Intel Xeon).", "r²SCAN bands and permittivity of a strained layer in the DFT code, 2 runs (20 atoms): 100 to 191 s each on 16 vCPUs (Intel Xeon).", "r²SCAN, HSE06, dielectric-dependent hybrid and spin–orbit levels of a strained layer in the DFT code, 2 runs (20 atoms): 91 to 258 s each on 16 vCPUs (AMD EPYC, Intel Xeon).", "r²SCAN relaxation of the superlattice (120 atoms): 304 s on 16 vCPUs (Intel Xeon)."]}